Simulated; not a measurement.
{"formula": "CuAmCl6", "space_group": "C2/m", "property": "refractive index and optical absorption", "method": {"name": "r²SCAN+rVV10 by independent particles, moved to HSE06's gap, without excitons, local fields, phonons or spin–orbit coupling", "program": "dft", "known_error": "We have no test on magnets, and in our tests on 54 other crystals with direct gaps over 1.2 eV, it missed the refractive index measured below the gap by 3% on average."}, "notes": ["Spin–orbit coupling, which is left out, splits a partly filled f shell, and may change the gap and this spectrum markedly.", "HSE06 can hold up moments and open a false gap in a compound of more than divalent copper that is really a metal.", "The onsets share the error of HSE06's gap. We have no test on such magnets, and in our tests on four magnetic dioxides of actinides HSE06 missed the measured gap by 0.3 eV on average.", "Coordinates of k are in the reciprocal axes of the conventional cell.", "The remaining notes are on the crystal's structure and ground state.", "Nearly all the compounds of Am from which the hull is built are copies of like elements' compounds, so a missing competing phase is likelier than usual.", "r²SCAN binds monovalent Cu in halides too weakly against divalent Cu and the metal, by 0.3 to 0.5 eV for each Cu atom in our tests against measurement. So it makes the real CuCl, CuBr and CuI unstable, and halides with less Cu too stable.", "A partly filled 5f shell has several states in r²SCAN, and a calculation can end in one that is up to 0.1 eV per atom above the lowest, with another gap and another ranking of the magnetic orders. In our tests against measurement, r²SCAN bound trivalent americium too weakly, by about 0.8 eV for each Am atom, and tetravalent by 0.4. So it can make americium divalent where it really isn't.", "The ground state's moments on americium are the spins alone, without the orbital moments that spin–orbit coupling brings. In trivalent americium, the usual kind, the orbital moment cancels the spin, so americium may really have no moment.", "r²SCAN puts the filled 5f levels of americium too high and the empty ones too low, so the real gap may be much wider than r²SCAN's, as it was by 1.5 to 2 eV in our tests of three dioxides.", "r²SCAN+rVV10 can choose the wrong magnetic order, or give one to a crystal that really has none."], "caution": "Some of these results are doubtful; see the notes after them.", "values": {"refractive_index_at_long_wavelengths": 2.3, "electronic_permittivity": 5.36, "refractive_index_at_589_nm": 3.33, "refractive_index_at_589_nm_by_polarisation": {"along b": 2.42, "at 53° from c": 2.53, "at 34° from a": 5.02}, "birefringence_at_long_wavelengths": 0.64, "birefringence_at_589_nm": 2.6, "abbe_number": null, "onset_of_direct_absorption_at_1_per_μm_eV": 1.81, "onset_above_band_gap_eV": 0.6, "onset_of_direct_absorption_at_10_per_μm_eV": 2.11, "direct_absorption_at_589_nm_per_μm": 9.2, "efficiency_of_an_ideal_solar_cell_0.5_μm_thick_by_direct_absorption_percent": 17.9}, "structure": {"cell": {"a": 6.479, "b": 10.47, "c": 6.299, "beta": 109.09}, "sites": [["Cu", "2a", 0, 0, 0], ["Am", "2d", 0, 0.5, 0.5], ["Cl", "4i", 0.2605, 0, 0.7471], ["Cl", "8j", 0.2102, 0.1572, 0.2263]], "relaxed_in": "r²SCAN+rVV10", "starting_structure": "a guess, made by putting other elements into another crystal's structure, with its cell estimated from like compounds, by learned potentials and a fit to DFT's volumes"}, "ground_state": {"method": "r²SCAN+rVV10", "program": "dft", "energy_above_hull_meV_per_atom": 74, "magnetic_order": "ferrimagnetic"}, "notes_on_the_results": {"notes": ["Every transition is moved up by 1.16 eV, which makes the least direct gap 1.53 eV, as in HSE06. The band gap in HSE06 is 1.21 eV, and without phonons nothing is absorbed between the two.", "The transition across r²SCAN+rVV10's least direct gap, at the zone-boundary point k = (0, 1, 0), is forbidden or nearly so: its Kane energy 2|p|²/m is under 0.01 eV. No transition at that point up to 3.0 eV higher has a mean Kane energy of 1 eV.", "Some polarisation reaches 1 per μm at 1.80 eV, and at 2.00 eV all of them do, a spread of 0.20 eV. The first polarisation lies at 31° from c and the last along b, 90° apart.", "Up to 9 eV, the mean ε₂, smoothed by 0.1 eV, has 5 peaks, of which the lowest in energy and the most prominent are 9.1 at 2.3 eV, 2.6 at 5.6 eV, 2.3 at 6.7 eV and 2.9 at 8.6 eV.", "Light of 589 nm lies above the direct gap, so the index there is the real part of a complex one, which we haven't tested and which can change fast with the wavelength. The mean index doesn't rise from 656 nm to 486, where it is 2.98 and 2.08, so it has no Abbe number.", "The mean indices, the absorption, its onsets and the efficiency are from n and k averaged over the three principal polarisations, whose permittivities are the eigenvalues of the complex tensor. The electronic permittivity is the mean of those eigenvalues in the static limit, and so needn't be the mean index squared. At 589 nm the three polarisations have indices of 2.42, 2.53 and 5.02, and coefficients 4πk/λ of 4.1, 5.9 and 17 per μm. The onsets that are given for single polarisations are for linear ones, which needn't be these. Where the polarisations differ much, a real film or powder can be far from their mean, depending on its grains' size and orientation.", "Sunlight (AM1.5G) offers 39.7 mA/cm² above the band gap of 1.21 eV, of which a film 500 nm thick on a mirror, with no reflection at its front, absorbs 21.8 by direct transitions. With only the radiative loss of a perfect absorber with that gap, a film's efficiency would be 17.9%. With so indirect a gap a real film also absorbs with a phonon's help, as silicon does, and could be far more efficient. That is as uncertain as the absorption near the edge.", "The shift exceeds the gap that it corrects, so the strength of the absorption near the edge is uncertain. Where that absorption is strong, the index is uncertain too, even at long wavelengths. In a magnet one shift for all transitions is crude, and those within an ion's own shell, which colour many such crystals, are missing. Local fields would lower the index and the absorption most for light polarised perpendicular to its layers. In our tests on four layered semiconductors, that index less the one within the layers was 0.2 to 0.6 too high, so a large birefringence may be half the real one, and a small one many times too small or of the wrong sign. With Am, spin–orbit coupling could lower the edge by anything from almost nothing to about 1.2 eV, and no value from this spectrum is corrected for that. If p, d or f levels of Am form a band edge, spin–orbit coupling mixes them, which can brighten a weak or forbidden transition, though not one that parity forbids, and can shrink the spread between polarisations. r²SCAN+rVV10 misplaces the f levels of Am, so the transitions from or to them are unreliable."]}, "run_times": {"this_property": ["HSE06 single point with band energies, 2 runs (8 atoms, 36 k-points, bands at 4 k-points, spin-polarised): 75 s to 3.3 min each on 16 vCPUs.", "PBEsol+U single point, 2 runs (8 atoms, 18 k-points, spin-polarised): 12 to 15 s each on 4 vCPUs (Intel Xeon).", "PBEsol+U search for the lowest filling of the orbitals (8 atoms, 18 k-points, spin-polarised, light settings): 32 s on 4 vCPUs (Intel Xeon).", "r²SCAN+rVV10 single point with independent-particle optics, 2 runs (8 atoms, 192 k-points, spin-polarised): 77 s (1 k-point for the optics, 23 empty bands) and 5.2 min (50 empty bands, k·p interpolation between the k-points) on 16 vCPUs (Intel Xeon).", "Together these used 3.0 vCPU-hours."]}}